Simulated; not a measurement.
{"material": "Pt₃Sn(111) on Si₂N₂O(110) (sinoite structure)", "family": "metal films on covalent crystals", "design": {"metal": "Pt3Sn(111)", "substrate": "Si2N2O(110)"}, "interface": "Pt₃Sn(111) on Si₂N₂O(110) (sinoite structure)", "metal_structure": "L1₂", "model": "A clean film on a clean face, at 0 K. It is strained to a common cell with at least six of its atoms to a layer, and never to a smaller one or a multiple of that, even where the two lattices match, so it usually meets the face at many different sites. The work of adhesion is the work to part them, or twice the metal's surface energy if that is less. The contact angle follows from it by the Young–Dupré equation.", "method": "r²SCAN+rVV10 with PAW at 450 eV, in the DFT code. The learned potential PET-MAD searched for the face's reconstruction and the film's placing, and DFT relaxed the lowest that it found, with the ceramic's lower half held and the film's outer layers rigid. There is no dipole correction. The metal's surface energy is for the film's own strain, by r²SCAN+rVV10, with its own PAW datasets and a smooth cutoff centred on 570 eV. The crystal was strained in the plane as the film is, and its planes' spacing was relaxed. A slab of eight such planes, with one cell in the plane and so no room to reconstruct, was relaxed along its normal, and counted from that crystal. Left free, its planes had moved sideways by under 0.5 Å. With no strain that method gives 1.71 J/m², against 1.71 at 450 eV in the DFT code. Each material's crystal, the ceramic's surface energy and an insulator's band edges were calculated once beforehand, and aren't among this design's timed runs. The crystals and edges are from the DFT code, and a surface energy whose method isn't given above is from the DFT code.", "check_against_measurements": {"summary": "This method failed its check. The work of adhesion was compared with published wetting, mostly read at second hand. Nearly all is of liquid drops, whose works were divided by 0.78, the median ratio of the liquids' measured tensions to the calculated surface energies. On 27 pairs, changes were 0.65 J/m² off, where 0.45 was allowed and predicting none gives 0.61, and the values were 0.7 J/m² too high on average, perhaps because the measured faces were oxidised. Changes of metal on one crystal were 0.44 off, against 0.70, and changes of crystal 0.92, against 0.36. The angle was not scored, and the height and the barrier are unchecked. Only six of the listed crystals were compared, and no film of Sb, Bi or a compound.", "properties": {}}, "warnings": ["The film is perfectly ordered, and none of its elements is let gather at a face. Its contact angle is only formal."], "caution": "Some of these results are doubtful; see the notes after them.", "work_of_adhesion_J_per_m2": 1.99, "work_to_part_J_per_m2": 1.99, "work_to_part_before_sides_relax_J_per_m2": 2.89, "work_to_part_by_PET_MAD_J_per_m2": 1.5, "given_back_as_sides_relax_J_per_m2": {"film": 0.06, "ceramic": 0.84}, "contact_angle_degrees": 59, "metal_surface_energy_J_per_m2": 1.31, "ceramic_surface_energy_mean_of_both_faces_J_per_m2": 2.17, "first_layer_above_highest_ceramic_atom_angstrom": 2.27, "first_layer_to_nearest_ceramic_atom": {"Pt–N": {"least_angstrom": 3.02, "mean_angstrom": 3.36, "film_atoms": 6, "film_atoms_near_the_least": 4, "near_means_within_angstrom": 0.35}, "Pt–Si": {"least_angstrom": 2.33, "mean_angstrom": 3.17, "film_atoms": 6, "film_atoms_near_the_least": 2, "near_means_within_angstrom": 0.35}, "Pt–O": {"least_angstrom": 3.21, "mean_angstrom": 3.58, "film_atoms": 6, "film_atoms_near_the_least": 4, "near_means_within_angstrom": 0.35}, "Sn–N": {"least_angstrom": 2.12, "mean_angstrom": 2.14, "film_atoms": 2, "film_atoms_near_the_least": 2, "near_means_within_angstrom": 0.35}, "Sn–Si": {"least_angstrom": 2.98, "mean_angstrom": 3.05, "film_atoms": 2, "film_atoms_near_the_least": 2, "near_means_within_angstrom": 0.35}, "Sn–O": {"least_angstrom": 3.27, "mean_angstrom": 3.59, "film_atoms": 2, "film_atoms_near_the_least": 1, "near_means_within_angstrom": 0.35}}, "in_the_top_angstrom_of_a_cell_of_the_bare_face": "1 N, 1 Si and 1 O", "area_angstrom2": 50.5, "film_principal_strains": [-0.0134, -0.0808], "angle_as_laid_between_film_shortest_in_plane_bond_and_face_shortest_repeat_degrees": 28.3, "k_mesh": [5, 3, 1], "electron_barrier_with_HSE06_edges_eV": 4.62, "ceramic_HSE06_gap_on_its_mesh_eV": 6.68, "barrier_range_over_the_middle_atoms_eV": 0.33, "barrier_definition": "The bulk's HSE06 conduction edge, lined up on the electrostatic potential at the slab's middle atoms, less the slab's r²SCAN+rVV10 Fermi level. The range is the span of those atoms' line-ups. That span is between single sites of a thin, relaxed slab, and isn't the mean's error. In 173 test designs the innermost atoms alone moved the mean by at most about 0.25 eV.", "bulk_HSE06_and_r2SCAN_edges_seconds_on_16_CPUs": 11, "crystals": ["Si₂N₂O is indexed in Cmc21, with a = 8.867 Å, b = 5.481 Å, c = 4.845 Å, as DFT relaxed it. It started from the Crystallography Open Database's entry 2000185, which PET-MAD relaxed first.", "Pt₃Sn is indexed in Pm-3m, with a = 4.010 Å, as DFT relaxed it. It started from the Crystallography Open Database's entry 1523555, which PET-MAD relaxed first."], "structure_relaxed_by_PET_MAD": {"cell_angstrom": [[0.0, 5.212, 0.0], [-9.69, 0.0, 0.0], [0.0, 0.0, 28.43]], "elements": ["N", "N", "Si", "Si", "O", "O", "N", "N", "Si", "Si", "Si", "Si", "N", "N", "O", "O", "Si", "Si", "N", "N", "N", "N", "Si", "Si", "O", "O", "N", "N", "Si", "Si", "Si", "Si", "N", "N", "O", "O", "Si", "Si", "N", "N", "Pt", "Pt", "Pt", "Pt", "Pt", "Pt", "Sn", "Sn", "Pt", "Pt", "Pt", "Pt", "Pt", "Pt", "Sn", "Sn", "Pt", "Pt", "Pt", "Pt", "Pt", "Pt", "Sn", "Sn", "Pt", "Pt", "Pt", "Pt", "Pt", "Pt", "Sn", "Sn"], "positions_angstrom": [[-4.111, 3.495, 5.5], [-8.956, 3.495, 5.5], [-2.609, 3.856, 5.913], [-7.454, 3.856, 5.913], [-2.027, 0.126, 6.029], [-6.872, 0.126, 6.029], [-1.66, 2.692, 6.653], [-6.505, 2.692, 6.653], [-9.655, 2.925, 6.9], [-4.81, 2.925, 6.9], [-2.415, 1.242, 7.186], [-7.26, 1.242, 7.186], [-4.095, 1.427, 7.472], [-8.94, 1.427, 7.472], [-4.623, 4.005, 8.137], [-9.468, 4.005, 8.137], [-0.002, 0.339, 8.589], [-4.847, 0.339, 8.589], [-1.678, 0.718, 8.65], [-6.523, 0.718, 8.65], [-4.104, 0.552, 10.126], [-8.935, 0.51, 10.129], [-2.432, 0.948, 10.187], [-7.272, 0.927, 10.205], [-2.192, 2.482, 10.657], [-7.095, 2.492, 10.612], [-1.674, 5.078, 11.28], [-6.516, 5.071, 11.365], [-9.688, 5.276, 11.619], [-4.826, 5.302, 11.631], [-2.432, 3.618, 11.8], [-7.266, 3.553, 11.856], [-4.102, 3.842, 12.158], [-8.92, 3.859, 12.235], [-4.398, 1.229, 12.726], [-9.442, 1.267, 12.692], [-0.05, 2.755, 13.308], [-4.81, 2.726, 13.277], [-1.692, 3.193, 13.261], [-6.513, 2.835, 13.208], [-4.757, 5.745, 15.877], [-9.348, 2.684, 15.614], [-7.039, 4.276, 15.826], [-11.892, 1.557, 15.869], [-4.495, 3.137, 15.581], [-9.578, 5.304, 15.9], [-7.041, 1.663, 14.944], [-11.858, 4.198, 15.057], [-6.097, 2.852, 18.06], [-10.999, 5.609, 18.296], [-8.534, 1.629, 18.206], [-3.69, 4.238, 18.167], [-6.152, 5.473, 18.282], [-10.936, 3.021, 18.068], [-8.531, 4.22, 18.136], [-3.702, 1.649, 18.15], [-7.709, 5.543, 20.615], [-12.554, 2.937, 20.615], [-5.287, 1.634, 20.615], [-10.132, 4.24, 20.615], [-7.709, 2.937, 20.615], [-12.554, 5.543, 20.615], [-5.287, 4.24, 20.615], [-10.132, 1.634, 20.615], [-4.479, 5.543, 22.93], [-9.324, 2.937, 22.93], [-6.902, 4.24, 22.93], [-11.747, 1.634, 22.93], [-4.479, 2.937, 22.93], [-9.324, 5.543, 22.93], [-6.902, 1.634, 22.93], [-11.747, 4.24, 22.93]]}, "structure_relaxed_by_DFT": {"cell_angstrom": [[0.0, 5.212, 0.0], [-9.69, 0.0, 0.0], [0.0, 0.0, 28.43]], "elements": ["N", "N", "Si", "Si", "O", "O", "N", "N", "Si", "Si", "Si", "Si", "N", "N", "O", "O", "Si", "Si", "N", "N", "N", "N", "Si", "Si", "O", "O", "N", "N", "Si", "Si", "Si", "Si", "N", "N", "O", "O", "Si", "Si", "N", "N", "Pt", "Pt", "Pt", "Pt", "Pt", "Pt", "Sn", "Sn", "Pt", "Pt", "Pt", "Pt", "Pt", "Pt", "Sn", "Sn", "Pt", "Pt", "Pt", "Pt", "Pt", "Pt", "Sn", "Sn", "Pt", "Pt", "Pt", "Pt", "Pt", "Pt", "Sn", "Sn"], "positions_angstrom": [[-4.111, 3.495, 5.5], [-8.956, 3.495, 5.5], [-2.609, 3.856, 5.913], [-7.454, 3.856, 5.913], [-2.027, 0.126, 6.029], [-6.872, 0.126, 6.029], [-1.66, 2.692, 6.653], [-6.505, 2.692, 6.653], [-9.655, 2.925, 6.9], [-4.81, 2.925, 6.9], [-2.415, 1.242, 7.186], [-7.26, 1.242, 7.186], [-4.095, 1.427, 7.472], [-8.94, 1.427, 7.472], [-4.623, 4.005, 8.137], [-9.468, 4.005, 8.137], [-0.002, 0.339, 8.589], [-4.847, 0.339, 8.589], [-1.678, 0.718, 8.65], [-6.523, 0.718, 8.65], [-4.101, 0.554, 10.129], [-8.937, 0.521, 10.136], [-2.429, 0.96, 10.18], [-7.271, 0.936, 10.197], [-2.184, 2.499, 10.64], [-7.088, 2.505, 10.595], [-1.674, 5.098, 11.292], [-6.515, 5.081, 11.366], [-9.684, 5.287, 11.623], [-4.822, 5.296, 11.622], [-2.427, 3.626, 11.785], [-7.266, 3.561, 11.835], [-4.098, 3.832, 12.154], [-8.919, 3.858, 12.224], [-4.387, 1.208, 12.728], [-9.418, 1.257, 12.723], [-0.046, 2.763, 13.292], [-4.808, 2.704, 13.25], [-1.684, 3.204, 13.245], [-6.508, 2.829, 13.183], [-4.73, 5.705, 15.872], [-9.353, 2.689, 15.592], [-7.04, 4.28, 15.772], [-11.89, 1.555, 15.824], [-4.527, 3.102, 15.544], [-9.567, 5.31, 15.909], [-7.04, 1.662, 14.935], [-11.871, 4.187, 15.054], [-6.102, 2.832, 17.987], [-11.0, 5.64, 18.289], [-8.546, 1.637, 18.187], [-3.7, 4.229, 18.168], [-6.146, 5.457, 18.27], [-10.936, 3.057, 17.993], [-8.507, 4.224, 18.12], [-3.69, 1.646, 18.111], [-7.728, 5.546, 20.601], [-12.573, 2.94, 20.601], [-5.305, 1.637, 20.601], [-10.15, 4.243, 20.601], [-7.728, 2.94, 20.601], [-12.573, 5.546, 20.601], [-5.305, 4.243, 20.601], [-10.15, 1.637, 20.601], [-4.498, 5.546, 22.916], [-9.343, 2.94, 22.916], [-6.92, 4.243, 22.916], [-11.765, 1.637, 22.916], [-4.498, 2.94, 22.916], [-9.343, 5.546, 22.916], [-6.92, 1.637, 22.916], [-11.765, 4.243, 22.916]]}, "notes_on_the_results": {"warnings": ["To fit the cell, the film's area is reduced by over 5%, and it's strained by over 7% in one direction, far more than a thick film would hold. The metal's surface energy is that strained film's. The comparison with measurements used unstrained ones, so it doesn't test this one.", "The work to part, the contact angle and any cap on the work of adhesion are the strained film's too. A thick film or a drop would shed the strain, and its values would need a less strained cell."]}, "run_times": ["search of a film's placings with PET-MAD (72 atoms): 53 s on 16 vCPUs (AMD EPYC).", "r²SCAN+rVV10 relaxation of a slab, 5 runs (32 to 72 atoms): 58 to 202 s each on 16 vCPUs (Intel Xeon).", "r²SCAN+rVV10 levels of a slab (72 atoms): 72 s on 16 vCPUs (Intel Xeon).", "r²SCAN+rVV10 relaxation of a metal's crystal and slab, 4 runs (32 atoms): 96 to 355 s each on 16 vCPUs (AMD EPYC, Intel Xeon)."]}